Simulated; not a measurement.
{"formula": "CaGeN2", "space_group": "I-42d", "property": "refractive index and optical absorption", "method": {"name": "r²SCAN by independent particles, moved to HSE06's gap, without excitons, local fields, phonons or spin–orbit coupling", "program": "dft", "known_error": "In our tests on 54 crystals with direct gaps over 1.2 eV, it missed the refractive index measured below the gap by 3% on average, while Abbe numbers were about a quarter too high, and absorption near the edge was often only half the measured."}, "notes": ["The remaining notes are on the crystal's structure and ground state.", "The gap in r²SCAN is typically 20 to 30% too narrow, by our tests."], "structure": {"cell": {"a": 5.419, "c": 7.158}, "sites": [["Ca", "4a", 0, 0, 0], ["Ge", "4b", 0, 0, 0.5], ["N", "8d", 0.3295, 0.25, 0.125]], "relaxed_in": "r²SCAN", "starting_structure": "a calculated one from the Materials Project"}, "values": {"refractive_index_at_long_wavelengths": 2.22, "electronic_permittivity": 4.91, "refractive_index_at_589_nm": 2.28, "refractive_index_at_589_nm_by_polarisation": {"across c": 2.31, "along c": 2.23}, "birefringence_at_long_wavelengths": 0.082, "birefringence_at_589_nm": 0.08, "abbe_number": 26, "onset_of_direct_absorption_at_1_per_μm_eV": 4.1, "onset_above_band_gap_eV": 0.07, "onset_of_direct_absorption_at_10_per_μm_eV": 5.31, "direct_absorption_at_589_nm_per_μm": 0, "efficiency_of_an_ideal_solar_cell_0.5_μm_thick_by_direct_absorption_percent": 0.0}, "ground_state": {"method": "r²SCAN", "program": "dft", "energy_above_hull_meV_per_atom": 0, "magnetic_order": "none"}, "notes_on_the_results": {"notes": ["Every transition is moved up by 0.68 eV, which makes the least direct gap 4.03 eV, as in HSE06. That is also its band gap.", "The transition across r²SCAN's least direct gap, at Γ, is allowed: its Kane energy 2|p|²/m is 3.2 eV, as a mean over polarisations (0.00 across c and 9.5 along c).", "Some polarisation reaches 1 per μm at 4.04 eV, and at 4.74 eV all of them do, a spread of 0.70 eV. By axis, it is first reached at 4.74 eV across c and 4.04 eV along c.", "Up to 11 eV, the mean ε₂, smoothed, has peaks of 8.6 at 6.0 eV, 9.0 at 7.3 eV and 6.0 at 9.5 eV.", "The onsets share the error of HSE06's gap. In our tests on crystals other than halides to which it gave 4 to 6 eV, HSE06 missed 14 measured band gaps by 0.4 eV on average, nearly always too narrow, and 28 edges of absorption by as much, either way."]}, "run_times": {"this_property": ["HSE06 single point with band energies (8 atoms, 75 k-points, bands at 1 k-point): 17 s on 16 vCPUs (AMD EPYC).", "r²SCAN single point with independent-particle optics, 2 runs (8 atoms, 144 k-points): 5 s (1 k-point for the optics, 23 empty bands) and 88 s (34 empty bands) on 4 vCPUs.", "Together these used 11 vCPU-minutes."]}}